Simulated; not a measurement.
{"series": "Reductive elimination of H–H from SiH2Z2, in the gas", "what_changes": "the ligand Z, which stays", "about": "These values are gathered from the members' own records, and the series may have further members that aren't given here. A pair of members is compared in the methods that have both. The methods disagree on it if two put it in opposite orders, each by more than any stated margin, and it's otherwise too close to tell if one is within that margin. Signs are counted likewise. A percentage is null where the mean size is within the margin. Agreement between methods doesn't show that they're right.", "quantities": [{"quantity": "the reaction's enthalpy at 298 K, in kJ/mol", "methods_and_checks": ["Single points, in Gaussian bases, on PBE0-D3(BJ) structures, with shared vibrational and spin–orbit terms. CCSD(T) is in a triple-zeta basis, with MP2's correction to quadruple zeta. A member may never have been made. The check that follows covers only the members that are marked as within it. On 16 measured enthalpies of reductive elimination (of H2, CH4, SiH4 or a halogen, mostly from groups 13 and 14), ωB97M-V is off by a mean of 11 kJ/mol (3.7%), and passes the marks that were set beforehand."], "members": [{"member": "SiH4 (Z = H)", "note": "It's within the check.", "ωB97M-V": 235.3, "PBE0-D3(BJ)": 251.0, "r²SCAN-D4": 255.1, "ωB97M(2)": 240.9, "CCSD(T)": 236.6}, {"member": "SiH2Me2 (Z = Me)", "note": "It's within the check.", "ωB97M-V": 229.7, "PBE0-D3(BJ)": 242.7, "r²SCAN-D4": 246.0, "ωB97M(2)": 235.1, "CCSD(T)": 231.6}, {"member": "SiH2(SiH3)2 (Z = SiH3, silyl)", "note": "It's within the check.", "ωB97M-V": 223.6, "PBE0-D3(BJ)": 236.8, "r²SCAN-D4": 237.7, "ωB97M(2)": 229.4, "CCSD(T)": 226.9}, {"member": "SiH2Cl2 (Z = Cl)", "note": "It's within the check.", "ωB97M-V": 140.0, "PBE0-D3(BJ)": 154.7, "r²SCAN-D4": 156.2, "ωB97M(2)": 147.3, "CCSD(T)": 148.8}, {"member": "SiH2Br2 (Z = Br)", "note": "It's within the check.", "ωB97M-V": 135.8, "PBE0-D3(BJ)": 147.4, "r²SCAN-D4": 147.4, "ωB97M(2)": 141.2, "CCSD(T)": 143.0}, {"member": "SiH2I2 (Z = I)", "note": "It's within the check.", "ωB97M-V": 135.5, "PBE0-D3(BJ)": 142.9, "r²SCAN-D4": 140.7, "ωB97M(2)": 138.5, "CCSD(T)": 137.1}, {"member": "SiH2(NHtBu)2 (Z = NHtBu, tert-butylamido)", "note": "It's within the check.", "ωB97M-V": 125.8, "PBE0-D3(BJ)": 133.2, "r²SCAN-D4": 132.8, "ωB97M(2)": 126.5, "CCSD(T)": 127.3}, {"member": "SiH2(NMe2)2 (Z = NMe2, dimethylamido)", "note": "It's within the check.", "ωB97M-V": 131.7, "PBE0-D3(BJ)": 141.2, "r²SCAN-D4": 138.7, "ωB97M(2)": 132.4, "CCSD(T)": 132.0}, {"member": "SiH2(NEt2)2 (Z = NEt2, diethylamido)", "note": "It's within the check.", "ωB97M-V": 138.0, "PBE0-D3(BJ)": 146.6, "r²SCAN-D4": 143.9, "ωB97M(2)": 137.7, "CCSD(T)": 137.2}], "agreement": {"margin": 4.0, "all methods": {"on_each_member's_sign": {"agree": 9, "disagree": 0}, "on_each_pair's_order": {"agree": 31, "disagree": 0, "too_close_to_tell": 5}}, "PBE0-D3(BJ) against ωB97M-V": {"on_each_member's_sign": {"agree": 9, "disagree": 0}, "on_each_pair's_order": {"agree": 31, "disagree": 0, "too_close_to_tell": 5}, "mean_difference": 11.2, "mean_absolute_difference_as_percent_of_the_mean_size": 6.8, "mean_absolute_difference_in_changes_between_members_as_percent_of_their_mean_size": 7.4}, "r²SCAN-D4 against ωB97M-V": {"on_each_member's_sign": {"agree": 9, "disagree": 0}, "on_each_pair's_order": {"agree": 31, "disagree": 0, "too_close_to_tell": 5}, "mean_difference": 11.5, "mean_absolute_difference_as_percent_of_the_mean_size": 6.9, "mean_absolute_difference_in_changes_between_members_as_percent_of_their_mean_size": 12.6}, "ωB97M(2) against ωB97M-V": {"on_each_member's_sign": {"agree": 9, "disagree": 0}, "on_each_pair's_order": {"agree": 31, "disagree": 0, "too_close_to_tell": 5}, "mean_difference": 3.73, "mean_absolute_difference_as_percent_of_the_mean_size": 2.3, "mean_absolute_difference_in_changes_between_members_as_percent_of_their_mean_size": 6.3}, "CCSD(T) against ωB97M-V": {"on_each_member's_sign": {"agree": 9, "disagree": 0}, "on_each_pair's_order": {"agree": 31, "disagree": 0, "too_close_to_tell": 5}, "mean_difference": 2.79, "mean_absolute_difference_as_percent_of_the_mean_size": 1.8, "mean_absolute_difference_in_changes_between_members_as_percent_of_their_mean_size": 7.0}}}, {"quantity": "the saddle point's enthalpy over the separate reactants at 298 K, in kJ/mol", "methods_and_checks": ["Single points, in Gaussian bases, on PBE0-D3(BJ) structures, with shared vibrational and spin–orbit terms. CCSD(T) is in a triple-zeta basis, with MP2's correction to quadruple zeta. A member may never have been made. The check that follows covers only the members that are marked as within it. A check on 9 measured activation energies (of β-hydride elimination from alkyls of B, Al and Ga, and of the decay of SiH4, Si2H6 and GeH4) missed its marks, as only 5 gave a saddle in PBE0. With ωB97M-V added for such saddles, 9 of the same cases give one, and ωB97M-V is off by a mean of 10 kJ/mol (6.3%), and most on Si2H6, whose saddle lies under its products. Its changes between like molecules are 83% off, and too few are clear for a verdict."], "members": [{"member": "SiH4 (Z = H)", "note": "It's within the check. In enthalpy the saddle lies below the separate products, so parting those takes more than this barrier.", "ωB97M-V": 233.6, "PBE0-D3(BJ)": 222.5, "r²SCAN-D4": 218.6, "ωB97M(2)": 243.5, "CCSD(T)": 238.6}, {"member": "SiH2Me2 (Z = Me)", "note": "It's within the check.", "ωB97M-V": 273.6, "PBE0-D3(BJ)": 262.5, "r²SCAN-D4": 260.4, "ωB97M(2)": 282.0, "CCSD(T)": 276.2}, {"member": "SiH2(SiH3)2 (Z = SiH3, silyl)", "note": "It's within the check. In enthalpy the saddle lies below the separate products, so parting those takes more than this barrier.", "ωB97M-V": 195.2, "PBE0-D3(BJ)": 189.7, "r²SCAN-D4": 188.6, "ωB97M(2)": 201.9, "CCSD(T)": 202.0}, {"member": "SiH2Cl2 (Z = Cl)", "note": "It's within the check.", "ωB97M-V": 306.7, "PBE0-D3(BJ)": 293.6, "r²SCAN-D4": 290.0, "ωB97M(2)": 317.5, "CCSD(T)": 307.5}, {"member": "SiH2Br2 (Z = Br)", "note": "It's within the check.", "ωB97M-V": 289.9, "PBE0-D3(BJ)": 276.9, "r²SCAN-D4": 273.7, "ωB97M(2)": 299.9, "CCSD(T)": 291.3}, {"member": "SiH2I2 (Z = I)", "note": "It's within the check.", "ωB97M-V": 262.2, "PBE0-D3(BJ)": 250.0, "r²SCAN-D4": 247.0, "ωB97M(2)": 271.4, "CCSD(T)": 263.2}, {"member": "SiH2(NHtBu)2 (Z = NHtBu, tert-butylamido)", "note": "It's within the check.", "ωB97M-V": 292.6, "PBE0-D3(BJ)": 279.0, "r²SCAN-D4": 275.4, "ωB97M(2)": 300.1, "CCSD(T)": 293.9}, {"member": "SiH2(NMe2)2 (Z = NMe2, dimethylamido)", "note": "It's within the check.", "ωB97M-V": 301.8, "PBE0-D3(BJ)": 289.4, "r²SCAN-D4": 285.7, "ωB97M(2)": 309.8, "CCSD(T)": 301.5}, {"member": "SiH2(NEt2)2 (Z = NEt2, diethylamido)", "note": "It's within the check.", "ωB97M-V": 296.7, "PBE0-D3(BJ)": 284.4, "r²SCAN-D4": 279.4, "ωB97M(2)": 304.1, "CCSD(T)": 296.6}], "agreement": {"margin": 4.0, "all methods": {"on_each_member's_sign": {"agree": 9, "disagree": 0}, "on_each_pair's_order": {"agree": 34, "disagree": 0, "too_close_to_tell": 2}}, "PBE0-D3(BJ) against ωB97M-V": {"on_each_member's_sign": {"agree": 9, "disagree": 0}, "on_each_pair's_order": {"agree": 35, "disagree": 0, "too_close_to_tell": 1}, "mean_difference": -11.6, "mean_absolute_difference_as_percent_of_the_mean_size": 4.3, "mean_absolute_difference_in_changes_between_members_as_percent_of_their_mean_size": 5.7}, "r²SCAN-D4 against ωB97M-V": {"on_each_member's_sign": {"agree": 9, "disagree": 0}, "on_each_pair's_order": {"agree": 34, "disagree": 0, "too_close_to_tell": 2}, "mean_difference": -14.8, "mean_absolute_difference_as_percent_of_the_mean_size": 5.4, "mean_absolute_difference_in_changes_between_members_as_percent_of_their_mean_size": 8.0}, "ωB97M(2) against ωB97M-V": {"on_each_member's_sign": {"agree": 9, "disagree": 0}, "on_each_pair's_order": {"agree": 34, "disagree": 0, "too_close_to_tell": 2}, "mean_difference": 8.66, "mean_absolute_difference_as_percent_of_the_mean_size": 3.2, "mean_absolute_difference_in_changes_between_members_as_percent_of_their_mean_size": 4.1}, "CCSD(T) against ωB97M-V": {"on_each_member's_sign": {"agree": 9, "disagree": 0}, "on_each_pair's_order": {"agree": 34, "disagree": 0, "too_close_to_tell": 2}, "mean_difference": 2.06, "mean_absolute_difference_as_percent_of_the_mean_size": 0.8, "mean_absolute_difference_in_changes_between_members_as_percent_of_their_mean_size": 6.5}}}]}